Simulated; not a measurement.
{"formula": "Cs2ZrF6", "space_group": "P-3m1", "property": "point defect", "of": {"defect": "O on F's site"}, "method": {"name": "r²SCAN supercell at one k-point, searched from several starting structures in PBEsol, corrected for its size, and set against HSE06's band edges", "program": "VASP 6.6.1, with our DFT code for the band edges and the permittivity, and pydefect 0.10.1 for the correction", "known_error": "Twenty-four acceptors' levels were 0.26 eV from measured ones on average, and mostly too deep; formation energies were 0.5 eV off for Schottky and Frenkel pairs, nearly all in halides, and a like calculation of neutral oxygen vacancies was 0.8 eV off."}, "notes": ["Charges from +3 to −1 were calculated, in a supercell of 54 atoms whose images lie 10.0 Å apart. There, at one mean-value k-point, away from Γ, VASP relaxed 16 defect structures with PBEsol, and then, with r²SCAN, the best at each charge that the defect held. A relaxation stops, often at its first step in the second functional, once it is predicted to gain under 4 meV more in the first or 8 meV in the second, and that gain is counted. One that runs out of steps may have up to 50 meV left. The size correction (after Kumagai and Oba) uses a static permittivity of 7.5 to 7.6 by axis.", "Only the nearest neighbours are listed, so longer bonds may be left out.", "The remaining notes are on the crystal's structure and ground state.", "The gap of a halide in r²SCAN is typically 25 to 35% too narrow, by our tests."], "caution": "Some of these results are doubtful; see the notes after them.", "values": {"stable_charges": null, "transition_levels": null, "formation_energy_with_fermi_level_at_valence_band_top_eV": null, "formation_energy_with_fermi_level_in_mid_gap_eV": null}, "structure": {"cell": {"a": 6.4, "c": 4.977}, "sites": [["Cs", "2d", "1/3", "2/3", 0.3023], ["Zr", "1a", 0, 0, 0], ["F", "6i", 0.1521, 0.8479, 0.7771]], "relaxed_in": "r²SCAN", "starting_structure": "a measured one from the Crystallography Open Database"}, "ground_state": {"method": "r²SCAN", "program": "our DFT code", "energy_above_hull_meV_per_atom": 0, "magnetic_order": "none"}, "notes_on_the_results": {"notes": ["The band edges are HSE06's, by our DFT code, 9.2 eV apart. Aligned by the mean electrostatic potential, HSE06's valence-band top lies 1.06 eV below r²SCAN's, and its conduction-band bottom 0.48 eV above r²SCAN's, whose gap is 7.68 eV with the supercell's settings. Unless it is said below, a deep level stays put while those edges move, so its depth changes by that edge's shift.", "The defect's levels aren't settled, since at a charge of +3 a run didn't finish or didn't settle.", "The study goes on without counting those runs of the defect, so none of the numbers below is settled. As the Fermi level rises through the gap, the defect's charge goes from +2 to +1, then 0, then −1. (+2/+1) lies 1.04 eV above the valence-band top and 8.17 eV below the conduction-band bottom. (+1/0) lies 2.36 eV above the valence-band top and 6.86 eV below the conduction-band bottom. (0/−1) lies 4.42 eV above the valence-band top and 4.79 eV below the conduction-band bottom. A missing state could only deepen the acceptor level.", "At a charge of −1, it has 1 Zr at 1.86 Å, where F had 1 Zr at 2.02 Å. At a charge of 0, with one unpaired electron and 90% of the atoms' spin on one O, it has 1 Zr at 2.09 Å, where F had 1 Zr at 2.02 Å. At a charge of +1, it has 1 F at 1.48 Å and 1 Zr at 2.21 Å, where F had 1 Zr at 2.02 Å, and lies 0.8 Å off the site, and 3 F atoms have moved 0.8 to 1.0 Å towards the defect's site. At a charge of +2, with one unpaired electron and 78% of the atoms' spin on one O, it has 1 F at 1.38 Å, where F had 1 Zr at 2.02 Å (of which 1 Zr is now 2.48 Å away), and lies 0.7 Å off the site, and one F atom has moved 1.2 Å towards the defect's site.", "Formation energy, not settled: 1.66 eV with the Fermi level in mid-gap (−1.56 eV at the valence-band top and −2.95 eV at the conduction-band bottom), under the conditions of growth that favour the defect most, with chemical potentials, counted from the elements at 0 K, of −1.10 eV for O and −3.20 eV for F, in equilibrium with O₂ gas at 1000 K and 1 bar, solid CsF from the Materials Project and solid ZrO₂ from the Materials Project. Where the energy is below zero, the defect would form until it had moved the Fermi level.", "At a charge of 0 the defect can capture an electron from the conduction-band bottom, which frees 4.79 eV. Its luminescence isn't settled, since its levels aren't, so these numbers are only for information. The atoms then move, by 5.3 amu^½ Å in mass-weighted distance, and give 1.96 eV to phonons, so the emission peaks at 2.84 eV. Of that relaxation, 0.57 eV is the correction for the cell's size, mostly for the ions' polarisation beyond it. The motion and its forces are only those within the cell. By the forces that set off that motion, the phonons' mean energy is 45 meV, and so the Huang–Rhys factor is 43. That makes the band 0.70 eV wide at half its height in the cold, and 0.83 eV at 300 K. The two states' parabolas cross 1.0 eV up, which is the classical barrier to capture without light. Any error in HSE06's gap passes into these energies.", "At a charge of +3 at least one starting structure didn't settle, or rearranged the whole cell, and is left out.", "The remaining notes are on the crystal's structure and ground state.", "Learned potentials relaxed some other structures of this formula and put them higher, and DFT didn't calculate them, so one may still be lower."]}, "run_times": {"this_property": ["Our DFT code, r²SCAN single point (9 atoms, 60 k-points): 10 s on 4 vCPUs (Intel Xeon).", "Our DFT code, HSE06 single point with band energies (9 atoms, 36 k-points, bands at 2 k-points): 24 s on 16 vCPUs (Intel Xeon).", "Our DFT code, r²SCAN single point with band energies (9 atoms, 150 k-points, bands at 4 k-points): 12 s on 4 vCPUs (Intel Xeon).", "Our DFT code, r²SCAN DFPT Γ-point phonons, permittivity and Born charges with their ground state (9 atoms, 60 k-points, further k-points of its own for the field's response): 15 s on 16 vCPUs (AMD EPYC).", "pydefect, finite-size charge corrections, 18 runs: 1 to 3 s each on 4 vCPUs, summing to 35 s.", "Its runs, timed or not, include those on the perfect crystal, and any on an element, but not those behind its hull of competing phases."]}}